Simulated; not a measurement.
{"formula": "Ca8Mg2Zn", "space_group": "C2/m", "property": "orbital make-up of the electronic states", "method": {"name": "r²SCAN, with Löwdin's projections of the states", "program": "our DFT code", "known_error": "In our tests on 61 crystals, our DFT code and VASP agreed within 0.05 eV on a centre and 1 point on a share nine times in ten, but another choice of orbitals often changes a share by 10 to 60% of itself, and typically moves a centre by 0.1 eV, or by 0.3 for an early metal's d and 0.7 for a metal's p."}, "notes": ["Our DFT code projects the states on free atoms' orbitals, made orthogonal by Löwdin's method, and our own script averages over energy, so counts and shares are approximate.", "A shell's centre is the mean energy of the middle 80% of its filled states, over all its element's atoms, and its marks are the means around their 10% and 90% points. Its count includes its share of the bonds, so a formally empty shell has one too.", "In our tests against measurement (in arXiv:1505.05245 and arXiv:2007.11150), r²SCAN put the d states of Zn and Cd 1.6 to 3.2 eV too high.", "Energies are from the Fermi level, and states are counted down to −17 eV. A shell may have gaps between its marks, so its centre is a mean and needn't be a level. Weight in a distant band can pull a mark far out, and the centre too.", "Densities of states are of both spins, and are converged to about 5%, except beside narrow peaks and in dips. Those at the Fermi level are averaged over about 0.1 eV, so beside a steep edge they take in its tail.", "The rest of the states lies in shells that aren't named, such as most elements' outer s, or in no orbital, as between the atoms. Most metals' empty p shells aren't projected on, so their neighbours' counts and shares take in part of that weight.", "The empty d shell of Ca is projected on for the shares, and not for the counts.", "The d shell of Ca is wide enough to take in part of the neighbours' states, so its weight at the Fermi level can be too high."], "structure": {"cell": {"a": 19.172, "b": 5.725, "c": 7.462, "beta": 108.29}, "sites": [["Ca", "4i", 0.0947, 0, 0.4301], ["Ca", "4i", 0.1513, 0, 0.955], ["Ca", "4i", 0.2978, 0, 0.7168], ["Ca", "4i", 0.4824, 0, 0.2179], ["Mg", "4i", 0.3186, 0, 0.2887], ["Zn", "2a", 0, 0, 0]], "relaxed_in": "r²SCAN", "starting_structure": "a calculated one from the Alexandria database"}, "values": {"filled_shells": {"Zn 3d": {"electrons_per_atom": 10.0, "centre_eV": -7.07, "lower_mark_eV": -7.1, "upper_mark_eV": -7.0}}, "states_at_the_fermi_level_per_eV_per_atom": 1.12, "mean_states_per_eV_per_atom_in_ranges_from_the_fermi_level": {"−1.5 to 0 eV": 0.68, "−0.3 to 0 eV": 1.05, "0 to 0.3 eV": 0.93, "0 to 1.5 eV": 0.98}, "shares_at_the_fermi_level_percent": {"Ca 3d": 63, "the rest": 37}, "states_at_the_fermi_level_per_eV_per_atom_of_its_element": {"Ca 3d": 0.97, "Zn 3d": 0.006}}, "ground_state": {"method": "r²SCAN", "program": "our DFT code", "energy_above_hull_meV_per_atom": 42, "magnetic_order": "none"}, "notes_on_the_results": {"notes": ["Within 1.5 eV of the Fermi level the density of states, per eV and atom and averaged over about 0.1 eV, is highest (1.21) at the upper end of that range. Within 1.5 eV of the Fermi level it is lowest (0.41) at the lower end of that range."]}, "run_times": {"this_property": ["Our DFT code, r²SCAN single point with density of states, 2 runs (11 atoms, 245 k-points, 1,440-point k-mesh for the density of states): 71 to 76 s each on 16 vCPUs (AMD EPYC).", "Of these, the runs added for the analysis of the shells (methods run: r²SCAN) used 19 vCPU-minutes.", "Of these, the runs added for the analysis of the Fermi level (methods run: r²SCAN) used 20 vCPU-minutes.", "A calculation may also rest on runs that weren't added for it."]}}